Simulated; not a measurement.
{"formula": "La4BiPSe2", "space_group": "P2/m", "property": "optical response and colour of a metal", "method": {"name": "r²SCAN+rVV10", "program": "dft", "known_error": "In our tests on 21 metals, its reflectance near 633 nm missed the measured one by 4 percentage points in the median, but by 19 to 28 in copper, TiN and AuAl₂, and in an earlier test by 38 in VN."}, "notes": ["The spectrum is that of independent particles, without local fields or spin–orbit coupling. The free electrons' damping isn't calculated, but taken as 0.1 eV. The transitions between bands are smeared by 0.1 eV, and their lifetimes, which would smooth peaks and dips, are left out.", "A reflectance is a flat surface's at normal incidence, and the colour is that of its mirror reflection in daylight. They and ε are means over polarisations. The film is free-standing and has that mean ε, and the sunlight is AM1.5G. The sphere is far smaller than the wavelength, and a value for a range is a mean over photon energy.", "r²SCAN+rVV10 misplaces the f levels of La, so the transitions from or to them are unreliable.", "The lowest plasmon is taken as the first energy at which ε₁ rises through zero with an ε₂ under 2, or under 5 if that zero is sharp. The strongest peak of energy loss can lie far higher."], "structure": {"cell": {"a": 7.569, "b": 4.389, "c": 7.672, "beta": 109.41}, "sites": [["La", "2m", 0.2432, 0, 0.7329], ["La", "2n", 0.2546, 0.5, 0.2677], ["Bi", "1a", 0, 0, 0], ["P", "1f", 0, 0.5, 0.5], ["Se", "1e", 0.5, 0.5, 0], ["Se", "1g", 0.5, 0, 0.5]], "relaxed_in": "r²SCAN+rVV10", "starting_structure": "a calculated one from the Alexandria database"}, "values": {"unscreened_plasma_energy_of_free_electrons_eV": 3.43, "least_unscreened_plasma_energy_over_polarisations_eV": 3.16, "polarisation_of_plasmon_and_onset": "in the direction in which the crystal conducts best", "lowest_plasmon_eV": 1.37, "interband_onset_eV": null, "width_of_clear_window_above_plasmon_eV": 0.26, "reflectance_percent": {"450 nm": 30, "550 nm": 29, "633 nm": 24, "650 nm": 23}, "permittivity_at_633_nm": {"ε1": 7.3, "ε2": 3.6}, "interband_ε2": {"0.5 eV": 11, "0.75 eV": 8.0, "1 eV": 3.8, "1.25 eV": 1.9, "1.5 eV": 1.4, "2 eV": 3.8, "3 eV": 6.8, "5 eV": 7.5}, "colour_CIELAB": {"L*": 60, "a*": -3, "b*": -2, "C*": 4}, "sunlight_absorbed_by_an_opaque_piece_percent": 63, "daylight_through_a_10_nm_film_percent": 55, "width_of_hyperbolic_range_eV": 0.0, "absorption_of_a_small_sphere_in_water_um2_per_um3": {"400 to 700 nm": 10, "700 to 1350 nm": 16}, "mean_interband_ε2_from_800_to_2500_nm": 4.8}, "ground_state": {"method": "r²SCAN+rVV10", "program": "dft", "energy_above_hull_meV_per_atom": 53, "magnetic_order": "none"}, "notes_on_the_results": {"notes": ["The free electrons' plasma energy is 3.43 eV (3.7 at 7° from a, 3.4 along b and 3.2 nearly perpendicular to the ab plane). The plasmon is given for light polarised in the direction in which the crystal conducts best. With the transitions between bands, the lowest plasmon lies at 1.37 eV, where that polarisation's ε₁ rises through zero and ε₂, with the free electrons' part, is 1.4.", "Up to 8 eV, the mean ε₂ of the transitions between bands has a local peak of 8.5 at 6.5 eV. For light polarised in the direction in which the crystal conducts best, the ε₂ of the transitions between bands is already over 1 at 0.3 eV, the lowest energy that is looked at, so no onset is given. But it falls under 1 higher up. Counting only energies below 5 eV, it stays there longest from 1.33 eV, and that stretch ends at 1.64 eV. It stays under 1 from the plasmon up to 1.64 eV, which is a clear window of 0.26 eV.", "At 633 nm, depending on the polarisation, the reflectance runs from 23 to 26%, a contrast of 3 points.", "Between 0.5 and 5 eV, a small sphere of it in water absorbs with its most prominent peak at 1.20 eV, where its cross-section for each volume is 49 μm² per μm³ and ε is −3.4 + 2.1i for the polarisation that absorbs most. The sphere's plasmon needs ε₁ near −3.5 and a small ε₂.", "From 6.36 eV to 6.67 eV, ε₁ is negative for one polarisation and positive for another, and that is the widest of several such stretches. But to count as hyperbolic it has to be larger in size than ε₂ in both, and no such range is 0.05 eV wide. Within that stretch it comes nearest at 6.54 eV, where ε is −1.2 + 9.3i along c and 0.93 + 8.2i perpendicular to the bc plane."]}, "run_times": {"this_property": ["r²SCAN+rVV10 single point with independent-particle optics (8 atoms, 250 k-points, 163 bands, k·p interpolation between the k-points): 90 s on 16 vCPUs (Intel Xeon)."]}}